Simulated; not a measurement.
{"formula": "Ag6AuBi", "space_group": "P4/mmm", "property": "electric field gradients and quadrupole couplings", "method": {"name": "r²SCAN", "program": "dft", "known_error": "These runs use's own PAW data, which differ from the ground state's."}, "notes": ["Spin–orbit coupling is left out, which can move the gradients at and beside Au and Bi. In our tests it moved some heavy elements' by next to nothing, and Bi's in Bi₂Se₃ by over half."], "caution": "Some of these results are doubtful; see the notes after them.", "values": {"sites": {"Ag1": {"Vzz_1e21_V_per_m2": 1.65, "asymmetry": 0.0}, "Ag2": {"Vzz_1e21_V_per_m2": null}, "Ag3": {"Vzz_1e21_V_per_m2": null}, "Au": {"Vzz_1e21_V_per_m2": 3.69, "asymmetry": 0.0, "isotope": "197Au", "quadrupole_coupling_size_MHz": 48.9, "highest_NQR_line_MHz": 24.4}, "Bi": {"Vzz_1e21_V_per_m2": 15.8, "asymmetry": 0.0, "Vzz_axis": "along c", "isotope": "209Bi", "quadrupole_coupling_size_MHz": 161, "highest_NQR_line_MHz": 26.8}}}, "structure": {"cell": {"a": 4.257, "c": 8.336}, "sites": [["Ag", "1a", 0, 0, 0], ["Ag", "1b", 0, 0, 0.5], ["Ag", "4i", 0, 0.5, 0.2331], ["Au", "1c", 0.5, 0.5, 0], ["Bi", "1d", 0.5, 0.5, 0.5]], "relaxed_in": "r²SCAN", "starting_structure": "a calculated one from the Alexandria database"}, "ground_state": {"method": "r²SCAN", "program": "dft", "energy_above_hull_meV_per_atom": 62, "magnetic_order": "none"}, "notes_on_the_results": {"notes": ["The gradients are for atoms at rest. Vzz is the tensor's principal value of largest size. A coupling is the size of eQVzz/h, for the isotope's tabulated quadrupole moment Q (Stone, IAEA, INDC(NDS)-0833, 2021, and for Bi arXiv:2503.19488). A site's number counts its element's sites in the structure's order.", "In 10²¹ V/m², Vzz comes out as +0.03 (asymmetry 0.00) at Ag2 and −0.21 (asymmetry 0.75) at Ag3. That isn't given as a value, since it changes much with the k-points.", "At Bi, a coarser mesh of k-points changes the gradient by 8%.", "By Löwdin's projections in the DFT code, Bi's p orbital along the axis of Vzz holds 1.24 electrons, and the two across it 1.27 each on average. These counts move charge from anions to cations, so they compare only between sites with like neighbours, and to about 0.03 electron. In our tests an imbalance of under 0.2 electron followed the gradient poorly.", "The gradient at Au is less sure than the known error says. Those of linear gold(I) were 11 to 38% too small, and those of square-planar gold(III) up to 1.9 mm/s off, most of all where the measured one is near zero.", "At Ag1 and Au, a coarser mesh of k-points may change the gradient by up to a quarter, or by 0.04 × 10²¹ V/m² where it is small."]}, "run_times": {"this_property": ["r²SCAN single point with electric field gradients (8 atoms, 2,700 k-points): 68 s on 4 vCPUs (Intel Xeon).", "r²SCAN single point with electric field gradients on a coarser k-mesh as a check (8 atoms, 1,210 k-points): 33 s on 4 vCPUs (Intel Xeon).", "r²SCAN single point (8 atoms, 576 k-points): 21 s on 4 vCPUs (AMD EPYC).", "Together these used 8.1 vCPU-minutes."]}}